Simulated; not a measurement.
{"property": "binding energies and charge levels of a defect pair", "host": "germanium", "formula": "Ge", "space_group": "Fd-3m", "defect": "Sn on a site of Ge next to an interstitial F", "symbol": "Sn_Ge–F_i", "method": "The defects' values and the gaps are calculated by DFT, and not measured. The main ones are the hybrid HSE06's, with r²SCAN's beside them where those were obtained. The program is the DFT code, a plane-wave PAW code, at 420 eV, with one mean-value k-point in each supercell. In every functional the cell is held at r²SCAN's lattice, and the host's sites and the distances between them are r²SCAN's. At each charge r²SCAN relaxed many starts in the small cell (sites, bonds made or broken, spins and random moves), and the best of those in the main cell. HSE06 then relaxed the best few at the charges that might be stable, with further starts where a carrier might settle on one atom. In the main cell the lowest states' energies add r²SCAN's change from that k-point to a 2×2×2 mesh. Charged cells have Kumagai and Oba's correction (Phys. Rev. B 89, 195205), by our own code, with the static permittivity. Band edges are the perfect crystal's in the same functional, a hybrid's from a coarse mesh plus r²SCAN's change to a fine one, and they aren't shifted to the measured gap. As a check of the size, r²SCAN's lowest structures were relaxed again in the large cell. There is no spin–orbit coupling, dispersion term or vibrational energy. Each run's spin is collinear and fixed. Open shells with no net spin were tried only on dangling bonds in a covalent crystal, or where some moments had turned over by themselves. Holes on separate anions were mostly tried only with parallel spins, so their net spin is undecided.", "known_error": "Against 60 measured levels of pairs, most of them in Si and none a deep one in an oxide, this method's HSE06 missed by 0.09 eV on average and by at most 0.42, so close levels or spins may be in the wrong order, and 14 of the 60 came out metastable or at or beyond a band's edge. Against 18 measured binding energies HSE06 missed by 0.21 eV on average and by at most 0.74, nearly always binding too strongly. Other functionals' values weren't checked against measurements. Levels in wide-gap oxides and nitrides are probably less sure, since they move with the share of exact exchange. The large cell moved about 95% of r²SCAN's levels and bindings by 0.09 eV or less, though it tends to move a layered host's further. Searching 61 defects again, with three times the random moves, found a lower state in HSE06 for 5 of them, by 0.2 to 0.5 eV, and at 7 of 183 stable charges.", "definitions": "The two parts are nearest neighbours of their kinds of site, and an interstitial lies beside its partner or on an atom beside it. A binding energy is the separate parts' energy less the pair's, so it's positive where they attract. At a fixed charge the parts share it in the cheapest way that their counted states allow, which may leave a hole (h⁺) or an electron (e⁻) to the crystal. At a given Fermi level each has its own stable charge, and electrons come and go at that level. A neutral defect is the lowest of its neutral state and its charged ones with their carriers given to the crystal, at the band's edge or self-trapped. Each charge has the lowest sites, shape and spin that were found for it, so a level may join states on unlike sites. Levels are thermodynamic. Stable charges, structures and unlabelled values are HSE06's. A level at or just beyond an edge is of a localised state, and may lie inside the real gap, above all where HSE06's is too narrow. Another functional's values are for the same charges, from its own valence band, and may lie outside its own gap. They're left out where no such state was obtained in it, or its lowest isn't counted. A state isn't counted if a carrier has over 30% of its weight spread on the far half of the atoms, so shallow, hydrogen-like levels are missing, and such a donor or acceptor shows as charged across the gap. Nor is one in which the host breaks down at an extreme charge, by joining its anions with more holes than the parts bring or by further atoms leaving their sites, though most that have a milder charge's shape do count, as do most pairs with v_O at +2. Such states weren't searched in full. A state's energy is its cell's less the perfect cell's, with its electrons exchanged at the valence band's top and no reservoir for its atoms. Its nearest atoms are in Å from its middle. An atom's moment is the spin in its share of the cell, which can be a neighbour's dangling bond's. A small v is a vacancy.", "notes_with_values_in_HSE06_unless_they_name_another_method": [], "band_gap_eV": {"HSE06": 0.75, "r2SCAN": 0.35}, "binding_energies": {"at_fixed_charge": [{"reaction": "Sn_Ge(0) + F_i(+1) → Sn_Ge–F_i(+1)", "binding_eV": {"HSE06": -0.02, "r2SCAN": 0.02, "r2SCAN_in_the_large_cell": 0.02}}, {"reaction": "Sn_Ge(0) + F_i(-1) → Sn_Ge–F_i(-1)", "binding_eV": {"HSE06": 0.09, "r2SCAN": 0.12, "r2SCAN_in_the_large_cell": 0.12}}], "by_fermi_level_in_HSE06": [{"fermi_level": "the valence band's top", "reaction": "Sn_Ge(0) + F_i(+1) → Sn_Ge–F_i(+1)", "binding_eV": {"HSE06": -0.02}}, {"fermi_level": "mid-gap", "reaction": "Sn_Ge(0) + F_i(-1) → Sn_Ge–F_i(-1)", "binding_eV": {"HSE06": 0.09}}, {"fermi_level": "the conduction band's bottom", "reaction": "Sn_Ge(0) + F_i(-1) → Sn_Ge–F_i(-1)", "binding_eV": {"HSE06": 0.09}}], "between_neutral_defects_in_HSE06": {"binding_eV": {"HSE06": 0.09}, "with_their_carriers_in_the_crystal": ["Sn_Ge–F_i(-1)", "F_i(-1)"]}}, "stable_charges_in_HSE06": [1, -1], "charge_transition_levels": [{"transition": "(+1/-1)", "above_valence_band_eV": {"HSE06": 0.06, "r2SCAN": -0.14, "r2SCAN_in_the_large_cell": -0.13}, "below_conduction_band_in_HSE06_eV": 0.68}], "parts_alone": {"Sn_Ge": {"stable_charges_in_HSE06": [0], "charge_transition_levels": []}, "F_i": {"stable_charges_in_HSE06": [1, -1], "charge_transition_levels": [{"transition": "(+1/-1)", "above_valence_band_eV": {"HSE06": 0.12, "r2SCAN": -0.09, "r2SCAN_in_the_large_cell": -0.08}, "below_conduction_band_in_HSE06_eV": 0.63}]}}, "states": [{"method": "HSE06, with r²SCAN's change to the finer mesh in its energy", "charge": 1, "stable_for_fermi_levels_eV": [0.0, 0.06], "net_spin_μB": 0, "structure": "One Sn lies 0.71 Å from a 4-fold site of Ge, with 1 F at 2.08 Å and 3 Ge at 2.56 to 2.57 Å. One F lies between the sites, with 1 Ge at 1.87 Å and 1 Sn at 2.08 Å. Those two atoms are 2.08 Å apart.", "energy_eV": {"HSE06": -2539.05}, "of_which_Kumagai_Oba_correction_eV": 0.109, "nearest_atoms": ["Sn 0.79 0.45 0.51", "F -0.79 -0.45 -0.51", "Ge -1.45 -1.74 -1.69", "Ge 1.94 -1.52 1.66", "Ge 1.96 1.62 -1.45", "Ge -1.12 1.67 1.73", "Ge -2.61 0.03 -2.90", "Ge -2.59 -2.94 0.09"], "next_state_found": {"method": "HSE06, with r²SCAN's change to the finer mesh in its energy", "higher_by_eV": {"HSE06": 0.06}, "net_spin_μB": 0, "structure": "One F lies between the sites, with 2 Ge at 1.90 Å. One Sn lies on a 4-fold site of Ge, with 4 Ge at 2.57 to 2.59 Å. Those two atoms are 3.58 Å apart. Of the host's other atoms, these have drawn apart: Ge–Ge from 2.46 to 3.71 Å."}}, {"method": "HSE06, with r²SCAN's change to the finer mesh in its energy", "charge": -1, "stable_for_fermi_levels_eV": [0.06, 0.75], "net_spin_μB": 0, "structure": "One F lies between the sites, with 1 Sn at 2.33 Å and 9 Ge at 2.48 to 2.94 Å. One Sn lies on a 4-fold site of Ge, with 1 F at 2.33 Å and 4 Ge at 2.59 to 2.63 Å. Those two atoms are 2.33 Å apart.", "energy_eV": {"HSE06": -2538.923}, "of_which_Kumagai_Oba_correction_eV": 0.031, "nearest_atoms": ["F 0.67 0.67 -0.67", "Sn -0.67 -0.67 0.67", "Ge 2.12 2.12 0.72", "Ge 2.12 -0.72 -2.12", "Ge -0.73 2.12 -2.12", "Ge 0.77 0.77 2.27", "Ge -2.27 0.77 -0.77", "Ge 0.77 -2.27 -0.77", "Ge -2.19 -2.19 2.19", "Ge 3.55 0.69 -0.69", "Ge 0.69 3.55 -0.69", "Ge 0.69 0.69 -3.55"], "next_state_found": {"method": "HSE06, with r²SCAN's change to the finer mesh in its energy", "higher_by_eV": {"HSE06": 0.11}, "net_spin_μB": 0, "structure": "One Sn lies on a 4-fold site of Ge, with 4 Ge at 2.59 Å and 1 F at 2.89 Å. One F lies between the sites, with 9 Ge at 2.32 to 2.90 Å and 1 Sn at 2.89 Å. Those two atoms are 2.89 Å apart."}}], "search": {"charges_tried": [-3, -2, -1, 0, 1, 2, 3], "r2SCAN_relaxations_in_the_small_cell": 363, "r2SCAN_relaxations_in_the_main_cell": 16, "HSE06_relaxations": 4}, "host_crystal": {"lattice": "relaxed in r²SCAN", "primitive_cell_Å": ["0.0000 2.8377 -2.8377", "-2.8373 -2.8377 0.0000", "0.0000 2.8377 2.8377"], "atoms_Å": ["Ge -2.1280 0.7094 -2.1283", "Ge -0.7093 2.1283 2.1283"], "static_permittivity_in_r2SCAN_xx_yy_zz": [17.6, 17.6, 17.6], "supercells": {"small": {"atoms": 64, "nearest_image_Å": 11.3}, "main": {"atoms": 216, "nearest_image_Å": 17.0, "matrix": [[3, 6, 3], [3, 0, 3], [3, 0, -3]], "k_point": [0.23, -0.23, -0.25]}, "large": {"atoms": 440, "nearest_image_Å": 23.7}}}, "run_times": ["search of many r²SCAN relaxations, four at a time, in the small cell, 10 runs (64 to 65 atoms): 1,133 to 2,703 s each on 16 vCPUs (AMD EPYC).", "r²SCAN relaxation, in the main cell: 79 s on 32 vCPUs (AMD EPYC).", "r²SCAN relaxation, in the main cell, 16 runs: 6 to 12 s each on one H100.", "HSE06 band edges, in the primitive cell (2 atoms): 10 s on 32 vCPUs (AMD EPYC).", "r²SCAN band edges, in the primitive cell, 2 runs (2 atoms): 6 to 20 s each on 32 vCPUs (AMD EPYC).", "HSE06 relaxation, in the main cell, 5 runs: 16 to 21 s each on one H100.", "r²SCAN single point, in the main cell on 2×2×2 k-points: 239 s on 32 vCPUs (AMD EPYC).", "r²SCAN single point, in the main cell on 2×2×2 k-points, 9 runs: 11 to 12 s each on one H100.", "r²SCAN single point, in the main cell, 4 runs: 5 s each on one H100.", "r²SCAN relaxation, in the large cell, 3 runs: 14 to 20 s each on one H100."]}